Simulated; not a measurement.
{"formula": "ScCd", "space_group": "Pm-3m", "property": "phonon spectrum", "method": {"name": "harmonic phonons by finite displacements in r²SCAN", "program": "The DFT code for the forces and phonopy 4.13 for the interpolation, with our own scripts for the force constants and sums", "known_error": "In our tests on crystals that r²SCAN makes metals without moments, the entropy at 298 K was typically 2% from the measured one and at worst 13% too low (13 crystals), the highest optical frequency at Γ, without any longitudinal shift, typically 4% and at worst 14% (14), and the zone's boundary wasn't tested."}, "notes": ["The force constants are from frozen waves at 6 distinct wavevectors, on a superlattice that is at least 12 Å across.", "The electrons are smeared by 0.15 eV, which weakens any anomaly that comes from the Fermi surface.", "The sums over the modes are given whether or not the crystal survives to each temperature, and leave out anharmonicity, thermal expansion and the electrons' part.", "The k-points can move a metal's low modes far: in our tests a denser mesh raised one by half in one metal, and made a large imaginary one real in another.", "An instability that the Fermi surface causes between the calculated wavevectors could be missed, as could a weak one to a uniform strain.", "The Debye temperature is that of a Debye spectrum with the same mean frequency, and can lie far from the usual one, which rests on the sound waves.", "The dispersion's lines are in the reciprocal axes of the conventional cell, and run from Γ up to the wave that doubles the primitive cell. A point with * is interpolated, which is least sure for the lowest branches, and can make a real mode imaginary."], "structure": {"cell": {"a": 3.522}, "sites": [["Sc", "1a", 0, 0, 0], ["Cd", "1b", 0.5, 0.5, 0.5]], "relaxed_in": "r²SCAN", "starting_structure": "a calculated one from the Materials Project"}, "values": {"has_imaginary_modes": false, "highest_frequency_cm-1": 219, "optical_frequencies_at_gamma_cm-1": [175, 175, 175], "frequencies_at_zone_boundary_cm-1": {"M": [37, 37, 97, 123, 219, 219], "R": [92, 92, 92, 192, 192, 192], "X": [96, 96, 96, 165, 165, 197]}, "dispersion_cm-1": {"(ζ, 0, 0)": {"ζ = 0": [0, 0, 0, 175, 175, 175], "ζ = 1/8*": [37, 37, 43, 174, 174, 179], "ζ = 1/4*": [68, 68, 74, 170, 170, 188], "ζ = 3/8*": [89, 89, 91, 166, 166, 195], "ζ = 1/2": [96, 96, 96, 165, 165, 197]}, "(ζ, ζ, 0)": {"ζ = 0": [0, 0, 0, 175, 175, 175], "ζ = 1/8*": [27, 50, 71, 172, 173, 183], "ζ = 1/4": [40, 83, 97, 159, 183, 200], "ζ = 3/8*": [40, 68, 96, 137, 208, 214], "ζ = 1/2": [37, 37, 97, 123, 219, 219]}, "(ζ, ζ, ζ)": {"ζ = 0": [0, 0, 0, 175, 175, 175], "ζ = 1/8*": [44, 44, 85, 167, 181, 181], "ζ = 1/4*": [74, 74, 85, 178, 191, 191], "ζ = 3/8*": [73, 88, 88, 191, 193, 193], "ζ = 1/2": [92, 92, 92, 192, 192, 192]}}, "density_of_states": {"bin_width_cm-1": 20, "percent_of_modes": [0, 1, 12, 13, 23, 0, 1, 4, 15, 17, 13]}, "mean_frequency_cm-1": 130, "mean_frequency_by_element_cm-1": {"Sc": 172, "Cd": 88}, "debye_temperature_of_the_mean_frequency_K": 249, "widest_gap_cm-1": 23, "branch_groups": [{"branches": 3, "range_cm-1": [0, 100], "kinetic_energy_percent": {"Cd": 90, "Sc": 10}}, {"branches": 3, "range_cm-1": [123, 219], "kinetic_energy_percent": {"Sc": 90, "Cd": 10}}], "zero_point_energy_meV_per_atom": 24.2, "vibrational_free_energy_meV_per_atom": {"50 K": 23, "100 K": 17, "200 K": -7, "298 K": -44, "600 K": -199, "1000 K": -464}, "vibrational_entropy_J_per_K_mol_atoms": {"50 K": 6.0, "100 K": 16.1, "200 K": 30.7, "298 K": 40.1, "600 K": 57.1, "1000 K": 69.8}, "isochoric_heat_capacity_J_per_K_mol_atoms": {"50 K": 10.4, "100 K": 18.4, "200 K": 22.9, "298 K": 24.0, "600 K": 24.7, "1000 K": 24.9}, "isochoric_specific_heat_at_298_K_J_per_g_K": 0.305, "mean_on_site_force_constant_N_per_m": {"Sc": 83, "Cd": 62}, "rms_displacement_along_one_axis_at_298_K_Å": {"Sc": 0.101, "Cd": 0.114}, "rms_displacement_along_one_axis_at_0_K_Å": {"Sc": 0.05, "Cd": 0.045}}, "ground_state": {"method": "r²SCAN", "program": "dft", "energy_above_hull_meV_per_atom": 0, "magnetic_order": "none"}, "notes_on_the_results": {"notes": ["The zone's boundary is listed only where a wave doubles the cell. The softest mode there has 84% of its kinetic energy on Cd and 16% on Sc. Cd moves furthest."]}, "run_times": {"this_property": ["r²SCAN single point (2 atoms, 6,912 k-points): 18 s on 4 vCPUs (Intel Xeon).", "r²SCAN single point, 7 runs: from 28 s (2 atoms, 6,912 k-points) to 2.0 min (8 atoms, 1,728 k-points) on 16 vCPUs (Intel Xeon), summing to 7.0 min.", "phonopy, phonon spectrum and thermal properties from given force constants (2 atoms): 2 s on 4 vCPUs (Intel Xeon).", "phonopy, phonon density of states from given force constants (2 atoms): 2 s on 4 vCPUs (Intel Xeon).", "phonopy, phonon dispersion from given force constants (2 atoms): 3 s on 4 vCPUs (Intel Xeon).", "Together these used 1.9 vCPU-hours."]}}